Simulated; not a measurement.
{"formula": "Pd6PtZn", "space_group": "Fm-3m", "property": "optical response and colour of a metal", "method": {"name": "r²SCAN", "program": "dft", "known_error": "In our tests on 21 metals, its reflectance near 633 nm missed the measured one by 4 percentage points in the median, but by 19 to 28 in copper, TiN and AuAl₂, and in an earlier test by 38 in VN."}, "notes": ["The spectrum is that of independent particles, without local fields or spin–orbit coupling. The free electrons' damping isn't calculated, but taken as 0.1 eV. The transitions between bands are smeared by 0.1 eV, and their lifetimes, which would smooth peaks and dips, are left out.", "A reflectance is a flat surface's at normal incidence, and the colour is that of its mirror reflection in daylight. They and ε are means over polarisations. The film is free-standing and has that mean ε, and the sunlight is AM1.5G. The sphere is far smaller than the wavelength, and a value for a range is a mean over photon energy.", "The lowest plasmon is taken as the first energy at which ε₁ rises through zero with an ε₂ under 2, or under 5 if that zero is sharp. The strongest peak of energy loss can lie far higher. Over 8 eV ε₁ often grazes zero, so the plasmon can be many eV wide, and another zero could have counted. Its energy hasn't been tested against measurement."], "structure": {"cell": {"a": 7.779}, "sites": [["Pd", "24d", 0, 0.25, 0.25], ["Pt", "4a", 0, 0, 0], ["Zn", "4b", 0.5, 0.5, 0.5]], "relaxed_in": "r²SCAN", "starting_structure": "a guess, made by putting other elements into another crystal's structure, and relaxing or resizing it with learned potentials"}, "values": {"unscreened_plasma_energy_of_free_electrons_eV": 6.36, "lowest_plasmon_eV": 23.08, "interband_onset_eV": null, "reflectance_percent": {"450 nm": 60, "550 nm": 68, "633 nm": 74, "650 nm": 75}, "permittivity_at_633_nm": {"ε1": -15, "ε2": 14}, "interband_ε2": {"0.5 eV": 103, "0.75 eV": 56, "1 eV": 37, "1.25 eV": 28, "1.5 eV": 22, "2 eV": 13, "3 eV": 9.6, "5 eV": 5.3}, "plasmonic_quality_−ε1/ε2_at_633_nm": 1.1, "colour_CIELAB": {"L*": 86, "a*": 2, "b*": 7, "C*": 7}, "sunlight_absorbed_by_an_opaque_piece_percent": 24, "daylight_through_a_10_nm_film_percent": 29, "absorption_of_a_small_sphere_in_water_um2_per_um3": {"400 to 700 nm": 18, "700 to 1350 nm": 2.5}, "mean_interband_ε2_from_800_to_2500_nm": 44}, "ground_state": {"method": "r²SCAN", "program": "dft", "energy_above_hull_meV_per_atom": 0, "magnetic_order": "none"}, "notes_on_the_results": {"notes": ["The DFT code found the electrons' ground state again for the spectrum, with its own PAW datasets, at the structure that an earlier build had relaxed. The spectrum's ε₁ includes, at each photon energy, the part from the empty bands above those that are summed, and from the atoms' cores where their datasets allow that.", "The mean ε₁ first rises through zero at 7.45 eV, but with an ε₂ of 2.6 that is too damped to count as a plasmon. With such a loss a zero counts only if its width is under a fifth of its energy, and this one's width is 5.01 eV. The lowest zero that is sharp, or has little loss, is the plasmon at 23.08 eV.", "The mean ε₂ of the transitions between bands is already over 1 at 0.3 eV, the lowest energy that is looked at, so no onset is given. A clear window, in which it stays under 1 just above the plasmon, is looked for only where the plasmon lies under 5 eV.", "The absorption of a small sphere of it in water has no strong, clear peak between 0.5 and 5 eV, but rises to 92 μm² per μm³ by 5 eV. The sphere's plasmon needs ε₁ near −3.5 and a small ε₂.", "ε₁ only grazes zero at the plasmon of 23.08 eV, so a small change in ε₁ would remove that crossing. From 22.98 eV, where it turns negative, up to the plasmon, it stays within 0.01 of zero."]}, "run_times": {"this_property": ["r²SCAN single point with independent-particle optics (8 atoms, 8×8×8 k-mesh, 73 empty bands, k·p interpolation between the k-points): 85 s on 16 vCPUs (Intel Xeon)."]}}